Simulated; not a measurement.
{"formula": "Ga3Ge", "space_group": "Fm-3m", "property": "optical response and colour of a metal", "method": {"name": "r²SCAN", "program": "dft", "known_error": "In our tests on 21 metals, its reflectance near 633 nm missed the measured one by 4 percentage points in the median, but by 19 to 28 in copper, TiN and AuAl₂, and in an earlier test by 38 in VN."}, "notes": ["The spectrum is that of independent particles, without local fields or spin–orbit coupling. The free electrons' damping isn't calculated, but taken as 0.1 eV. The transitions between bands are smeared by 0.1 eV, and their lifetimes, which would smooth peaks and dips, are left out.", "A reflectance is a flat surface's at normal incidence, and the colour is that of its mirror reflection in daylight. They and ε are means over polarisations. The film is free-standing and has that mean ε, and the sunlight is AM1.5G. The sphere is far smaller than the wavelength, and a value for a range is a mean over photon energy.", "The lowest plasmon is taken as the first energy at which ε₁ rises through zero with an ε₂ under 2, or under 5 if that zero is sharp. The strongest peak of energy loss can lie far higher. Over 8 eV ε₁ often grazes zero, so the plasmon can be many eV wide, and another zero could have counted. Its energy hasn't been tested against measurement."], "caution": "The crystal's structure or ground state is in some doubt; see the notes after the results.", "structure": {"cell": {"a": 6.646}, "sites": [["Ga", "4a", 0, 0, 0], ["Ga", "8c", 0.25, 0.25, 0.25], ["Ge", "4b", 0.5, 0.5, 0.5]], "relaxed_in": "r²SCAN", "starting_structure": "a calculated one from the Alexandria database"}, "values": {"unscreened_plasma_energy_of_free_electrons_eV": 12.23, "lowest_plasmon_eV": 14.68, "interband_onset_eV": null, "reflectance_percent": {"450 nm": 93, "550 nm": 93, "633 nm": 92, "650 nm": 92}, "permittivity_at_633_nm": {"ε1": -67, "ε2": 23}, "interband_ε2": {"0.5 eV": 71, "0.75 eV": 27, "1 eV": 56, "1.25 eV": 82, "1.5 eV": 59, "2 eV": 19, "3 eV": 4.5, "5 eV": 0.81}, "plasmonic_quality_−ε1/ε2_at_633_nm": 2.8, "colour_CIELAB": {"L*": 97, "a*": 0, "b*": 0, "C*": 0}, "sunlight_absorbed_by_an_opaque_piece_percent": 8, "daylight_through_a_10_nm_film_percent": 7, "absorption_of_a_small_sphere_in_water_um2_per_um3": {"400 to 700 nm": 1.7, "700 to 1350 nm": 0.76}, "mean_interband_ε2_from_800_to_2500_nm": 58}, "ground_state": {"method": "r²SCAN", "program": "dft", "energy_above_hull_meV_per_atom": 270, "magnetic_order": "none"}, "notes_on_the_results": {"notes": ["With the transitions between bands, the lowest plasmon lies at 14.68 eV, where the mean ε₁ rises through zero and ε₂, with the free electrons' part, is 0.08.", "Up to 8 eV, the mean ε₂ of the transitions between bands has a local peak of 82 at 1.2 eV. It is already over 1 at 0.3 eV, the lowest energy that is looked at, so no onset is given. But it falls under 1 higher up. Counting only energies below 5 eV, it stays there longest from 4.65 eV, and that stretch lasts up to 19 eV, as far as is looked. A clear window, in which it stays under 1 just above the plasmon, is looked for only where the plasmon lies under 5 eV.", "The absorption of a small sphere of it in water has no strong, clear peak between 0.5 and 5 eV, but rises to 16 μm² per μm³ by 5 eV. The sphere's plasmon needs ε₁ near −3.5 and a small ε₂.", "The remaining notes are on the crystal's structure and ground state.", "Another structure of this formula, one from the Materials Project in space group Pm-3m, lies 22 meV per atom below the crystal."]}, "run_times": {"this_property": ["r²SCAN single point with independent-particle optics (4 atoms, 9×9×9 k-mesh, 23 empty bands): 58 s on 4 vCPUs (AMD EPYC)."]}}